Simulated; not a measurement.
{"formula": "Ti2Pt9Au", "space_group": "P4/mmm", "property": "plasma frequency and Fermi velocity", "method": {"name": "r²SCAN", "program": "The DFT code and BoltzTraP2 26.3.1", "known_error": "In our tests on 28 metals, its plasma frequencies missed the measured ones by 13% in the median and were mostly too high, most of all in the magnets Fe and FeSn, at 1.7 and 2.6 times the measured."}, "notes": ["BoltzTraP2 interpolated the bands from 728 irreducible k-points. The sums over the Fermi surface are at 300 K, without spin–orbit coupling. The plasma frequency is Drude's, unscreened. All electrons are taken to have one mean free path λ, which isn't calculated. Correlations that make electrons heavier are left out."], "structure": {"cell": {"a": 3.928, "c": 11.909}, "sites": [["Ti", "2g", 0, 0, 0.3292], ["Pt", "1c", 0.5, 0.5, 0], ["Pt", "2e", 0, 0.5, 0.5], ["Pt", "2h", 0.5, 0.5, 0.3384], ["Pt", "4i", 0, 0.5, 0.1776], ["Au", "1a", 0, 0, 0]], "relaxed_in": "r²SCAN", "starting_structure": "a calculated one from the Alexandria database"}, "values": {"plasma_frequency_eV": 4.22, "rms_fermi_velocity_1e5_m_per_s": 3.84, "resistivity_times_mean_free_path_1e-16_ohm_m2": 12.1, "lowest_plasma_frequency_eV": 2.95, "highest_plasma_frequency_eV": 4.73, "resistivity_times_mean_free_path_along_best_axis_1e-16_ohm_m2": 10.1, "resistivity_times_mean_free_path_along_worst_axis_1e-16_ohm_m2": 19.7}, "ground_state": {"method": "r²SCAN", "program": "dft", "energy_above_hull_meV_per_atom": 1, "magnetic_order": "none"}, "notes_on_the_results": {"notes": ["The plasma frequency is 4.73 eV in the ab plane and 2.95 along c, with a root mean square of 4.22. On their own k-mesh, these sums have 0.71 states per eV and atom at the Fermi level.", "The resistivity times λ is 10.1 × 10⁻¹⁶ Ω m² in the ab plane and 19.7 along c, with a harmonic mean of 12.1."]}, "run_times": {"this_property": ["r²SCAN single point with band energies (12 atoms, 256 k-points, bands at 56 k-points): 35 s on 4 vCPUs (Intel Xeon).", "r²SCAN single point with band energies, 6 runs (12 atoms, 256 k-points): from 13 s (bands at 300 k-points) to 29 s (bands at 320 k-points) on 16 vCPUs, summing to 1.9 min.", "BoltzTraP2, band interpolation and Boltzmann transport, 4 runs (12 atoms, 9 bands): from 6 s (56 irreducible k-points) to 11 s (728 irreducible k-points) on 4 vCPUs (AMD EPYC), summing to 29 s.", "Together these used 34 vCPU-minutes."]}}